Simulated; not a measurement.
{"formula": "CsMnBi", "space_group": "P4/nmm", "property": "refractive index and optical absorption", "method": {"name": "r²SCAN+rVV10 by independent particles, moved to HSE06's gap, without excitons, local fields, phonons or spin–orbit coupling", "program": "dft", "known_error": "We have no test on magnets, and in our tests on 54 other crystals with direct gaps over 1.2 eV, it missed the refractive index measured below the gap by 3% on average."}, "notes": ["In a magnet one shift for all transitions is crude, and those within an ion's own shell, which colour many such crystals, are missing. With Bi, spin–orbit coupling could lower the edge by anything from almost nothing to about 1.2 eV, and no value from this spectrum is corrected for that. If p, d or f levels of Bi form a band edge, spin–orbit coupling mixes them, which can brighten a weak or forbidden transition, though not one that parity forbids, and can shrink the spread between polarisations.", "Spin–orbit coupling, which is left out, may change the gap and this spectrum.", "The onsets share the error of HSE06's gap. In our tests on 44 magnetic insulators of 3d metals, HSE06 missed the measured gap, mostly an edge of absorption, by 0.7 eV on average, and was usually too wide.", "The remaining notes are on the crystal's structure and ground state.", "The ground state's two gaps alone don't show whether spin–orbit coupling has inverted the bands.", "Without spin–orbit coupling, the gap in r²SCAN+rVV10 of a compound of Pb, Bi or Po can be far wider than the real one, as it is in PbTe and Bi₂Te₃.", "With spin–orbit coupling a gap in r²SCAN+rVV10 is usually too narrow, unless the bands are inverted, so it needn't be nearer the real one than the gap without.", "r²SCAN+rVV10 can choose the wrong magnetic order, or give one to a crystal that really has none."], "values": {"refractive_index_at_long_wavelengths": 3.01, "electronic_permittivity": 9.06, "refractive_index_at_589_nm": 3.92, "refractive_index_at_589_nm_by_polarisation": {"across c": 4.01, "along c": 3.76}, "birefringence_at_long_wavelengths": 0.281, "birefringence_at_589_nm": 0.243, "abbe_number": null, "onset_of_direct_absorption_at_1_per_μm_eV": 1.36, "onset_above_band_gap_eV": 0.09, "onset_of_direct_absorption_at_10_per_μm_eV": 2.01, "direct_absorption_at_589_nm_per_μm": 14, "efficiency_of_an_ideal_solar_cell_0.5_μm_thick_by_direct_absorption_percent": 30.2}, "structure": {"origin_choice": 2, "cell": {"a": 4.841, "c": 9}, "sites": [["Cs", "2c", 0.25, 0.25, 0.3549], ["Mn", "2a", 0.75, 0.25, 0], ["Bi", "2c", 0.25, 0.25, 0.825]], "relaxed_in": "r²SCAN+rVV10", "starting_structure": "a calculated one from the Materials Project"}, "ground_state": {"method": "r²SCAN+rVV10", "program": "dft", "energy_above_hull_meV_per_atom": 0, "magnetic_order": "antiferromagnetic"}, "notes_on_the_results": {"notes": ["Every transition is moved up by 0.30 eV, which makes the least direct gap 1.27 eV, as in HSE06. That is also its band gap.", "The transition across r²SCAN+rVV10's least direct gap is weak: its Kane energy 2|p|²/m is 0.22 eV, as a mean over polarisations (0.34 across c and 0.00 along c). That is summed over the 2 transitions within about 0.03 eV of the lowest. The first transition at that point whose mean Kane energy is 1 eV or more lies 0.09 eV higher.", "Some polarisation reaches 1 per μm at 1.35 eV, and at 1.92 eV all of them do, a spread of 0.57 eV. By axis, it is first reached at 1.35 eV across c and 1.92 eV along c.", "Up to 8 eV, the mean ε₂, smoothed by 0.1 eV, has a peak of 12 at 3.1 eV.", "Light of 589 nm lies above the direct gap, so the index there is the real part of a complex one, which we haven't tested and which can change fast with the wavelength. The mean index doesn't rise from 656 nm to 486, where it is 3.75 and 3.70, so it has no Abbe number.", "Sunlight (AM1.5G) offers 36.9 mA/cm² above the band gap of 1.27 eV, of which a film 500 nm thick on a mirror, with no reflection at its front, absorbs 33.9. With only the radiative loss of a perfect absorber with that gap, a film's efficiency would be 30.2%."]}, "run_times": {"this_property": ["HSE06 single point with band energies (12 atoms, 18 k-points, bands at 5 k-points, spin-polarised): 33 s on 16 vCPUs (AMD EPYC).", "HSE06 single point (12 atoms, 18 k-points, spin-polarised): 22 s on 16 vCPUs (AMD EPYC).", "r²SCAN+rVV10 single point with independent-particle optics (12 atoms, 128 k-points, 170 bands, k·p interpolation between the k-points, spin-polarised): 61 s on 16 vCPUs (AMD EPYC).", "r²SCAN+rVV10 single point with independent-particle optics (12 atoms, 128 k-points, 1 k-point for the optics, 41 empty bands, spin-polarised): 24 s on 16 vCPUs (AMD EPYC).", "Together these used 37 vCPU-minutes."]}}